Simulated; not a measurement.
{"formula": "Ca(SCN)2·2H2O", "space_group": "Pnma", "property": "spin–orbit splittings at the band edges", "method": {"name": "r²SCAN with spin–orbit coupling", "program": "dft", "known_error": "In our tests on 11 semiconductors with no atom heavier than tellurium, r²SCAN's split-off energies were typically 5% under the measured ones (in Carrier and Wei, arXiv:cond-mat/0403409), while its gaps are usually too narrow, and its spin splittings have had only one test against measurement (Sakano et al., arXiv:1205.3005)."}, "notes": ["The bands, and so the gap, were made self-consistent with spin–orbit coupling, with no atom moved.", "The crystal has an inversion, which with time reversal keeps every level twofold, so no band's spins are split.", "The remaining notes are on the crystal's structure and ground state.", "The gap in r²SCAN+rVV10 is typically 20 to 30% too narrow, by our tests."], "values": {"r²SCAN_gap_without_the_coupling_eV": 4.36, "r²SCAN_gap_with_the_coupling_eV": 4.36, "valence_top_at": "Γ", "conduction_bottom_at": "Γ", "valence_spin_splitting_meV": 0, "valence_spin_splitting_coefficient_α_eV_Å": 0, "conduction_spin_splitting_meV": 0, "conduction_spin_splitting_coefficient_α_eV_Å": 0}, "structure": {"cell": {"a": 12.594, "b": 7.725, "c": 7.245}, "sites": [["Ca", "4c", 0.0456, 0.25, 0.0387], ["C", "4c", 0.1135, 0.25, 0.5727], ["C", "4c", 0.3679, 0.25, 0.0826], ["O", "8d", 0.103, 0.5523, 0.0662], ["N", "4c", 0.0644, 0.25, 0.7101], ["N", "4c", 0.4268, 0.25, 0.2074], ["H", "8d", 0.124, 0.5836, 0.1921], ["H", "8d", 0.1664, 0.5793, -0.0069], ["S", "4c", 0.1872, 0.25, 0.3868], ["S", "4c", 0.2823, 0.25, 0.9128]], "relaxed_in": "r²SCAN+rVV10", "starting_structure": "a measured one from the Crystallography Open Database"}, "ground_state": {"method": "r²SCAN+rVV10", "program": "dft", "energy_above_hull_meV_per_atom": 145, "magnetic_order": "none"}, "notes_on_the_results": {"notes": ["Without the coupling, neither edge is a threefold level that lies clear of the other bands, so no split-off energy is given."]}, "run_times": {"this_property": ["r²SCAN single point (52 atoms, 18 k-points): 25 s on 4 vCPUs (AMD EPYC).", "r²SCAN single point (52 atoms, 75 k-points): 14 s on 16 vCPUs (AMD EPYC).", "r²SCAN single point with band energies, 2 runs (52 atoms, 18 k-points): 12 s (bands at 4 k-points) and 25 s (bands at 36 k-points) on 16 vCPUs (AMD EPYC).", "r²SCAN+SOC single point with band energies (52 atoms, 18 k-points, with a search for the band edges over many further k-points): 38 s on 16 vCPUs (AMD EPYC).", "Together these used 25 vCPU-minutes."]}}